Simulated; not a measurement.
{"formula": "Cu2ZnTiS4", "space_group": "I-42m", "property": "Bader charges", "method": {"name": "r²SCAN, with Bader's analysis of the density", "program": "our DFT code", "known_error": "In our tests on over 100 crystals, our DFT code's and VASP's mean charges of an element differed by 0.01 e in the median, and by about 0.3 e at most, in perchlorates, where our DFT code's match a calculation with all the electrons."}, "notes": ["A Bader charge is not an oxidation state: in a salt it's usually smaller, and in an alloy it also counts how the atoms share the space.", "Our own script averages the atoms' charges, and gives any maximum of the density on a bond between two like atoms of a non-metal or metalloid to those atoms.", "The remaining notes are on the crystal's structure and ground state.", "r²SCAN puts Cu's and Ag's filled d levels too high, so such a compound's gap is typically 0.6 to 1.1 eV too narrow, and can close."], "values": {"mean_charges_e": {"Cu": 0.57, "Zn": 0.97, "Ti": 1.78, "S": -0.97}, "mean_basin_volumes_Å3": {"Cu": 13.5, "Zn": 12.9, "Ti": 10.6, "S": 25.0}}, "structure": {"cell": {"a": 5.353, "c": 10.512}, "sites": [["Cu", "4d", 0, 0.5, 0.25], ["Zn", "2a", 0, 0, 0], ["Ti", "2b", 0, 0, 0.5], ["S", "8i", 0.2464, 0.2464, 0.3727]], "relaxed_in": "r²SCAN", "starting_structure": "a calculated one from the Alexandria database"}, "ground_state": {"method": "r²SCAN", "program": "our DFT code", "energy_above_hull_meV_per_atom": 37, "magnetic_order": "none"}, "run_times": {"this_property": ["Our DFT code, r²SCAN single point with Bader charges (8 atoms, 245 k-points): 22 s on 4 vCPUs (AMD EPYC)."]}}